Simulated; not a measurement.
{"material": "Pd(001) on Pt₂Si(100) (ThH₂ structure)", "family": "metal films on silicides and a germanide", "design": {"metal": "Pd(001)", "substrate": "Pt2Si(100)"}, "interface": "Pd(001) on Pt₂Si(100) (ThH₂ structure)", "metal_structure": "fcc", "model": "A clean film on a clean face, at 0 K. It is strained to a common cell with at least six of its atoms to a layer, and never to a smaller one or a multiple of that, even where the two lattices match, so it usually meets the face at many different sites. The work of adhesion is the work to part them, or twice the metal's surface energy if that is less. The contact angle follows from it by the Young–Dupré equation.", "method": "r²SCAN+rVV10 with PAW at 450 eV, in the DFT code. The learned potential PET-MAD searched for the face's reconstruction and the film's placing, and DFT relaxed the lowest that it found, with the ceramic's lower half held and the film's outer layers rigid. There is no dipole correction. Each material's crystal and surface energy, and an insulator's band edges, were calculated once beforehand, and aren't among this design's timed runs.", "check_against_measurements": {"summary": "No measurement of wetting was found for these crystals, so the values are unchecked. On insulating oxides and halides, the same method's changes were 0.73 J/m² off, against 0.84 for predicting none.", "properties": {}}, "known_limit": "The work to part is the strained film's, while the metal's surface energy is the unstrained one. The contact angle, the cap on the work of adhesion and any interface energy therefore mix the two, and may be biased where the strain changes the film's area by over 5%, as it does in this cell. The size of that bias wasn't calculated.", "work_of_adhesion_J_per_m2": 3.56, "work_to_part_J_per_m2": 3.56, "work_to_part_before_sides_relax_J_per_m2": 3.88, "work_to_part_by_PET_MAD_J_per_m2": 2.95, "given_back_as_sides_relax_J_per_m2": {"film": 0.2, "ceramic": 0.12}, "contact_angle_degrees": 46, "metal_surface_energy_J_per_m2": 2.1, "ceramic_surface_energy_mean_of_both_faces_J_per_m2": 2.01, "first_layer_above_highest_ceramic_atom_angstrom": 1.92, "first_layer_to_nearest_ceramic_atom": {"Pd–Pt": {"least_angstrom": 2.6, "mean_angstrom": 2.67, "film_atoms": 10, "film_atoms_near_the_least": 10, "near_means_within_angstrom": 0.35}, "Pd–Si": {"least_angstrom": 2.36, "mean_angstrom": 2.83, "film_atoms": 10, "film_atoms_near_the_least": 7, "near_means_within_angstrom": 0.35}}, "in_the_top_angstrom_of_a_cell_of_the_bare_face": "1 Si and 2 Pt", "area_angstrom2": 70.0, "film_principal_strains": [-0.0358, -0.0408], "angle_as_laid_between_film_shortest_in_plane_bond_and_face_shortest_repeat_degrees": 26.7, "k_mesh": [4, 2, 1], "crystals": ["Pt₂Si is indexed in I4/mmm, with a = 3.935 Å, c = 5.933 Å, as DFT relaxed it. It started from the Crystallography Open Database's entry 1539010, which PET-MAD relaxed first."], "structure_relaxed_by_PET_MAD": {"cell_angstrom": [[0.0, 5.933, 0.0], [-11.804, 0.0, 0.0], [0.0, 0.0, 27.366]], "elements": ["Pt", "Pt", "Pt", "Pt", "Pt", "Pt", "Si", "Si", "Si", "Pt", "Pt", "Pt", "Pt", "Pt", "Pt", "Si", "Si", "Si", "Pt", "Pt", "Pt", "Pt", "Pt", "Pt", "Si", "Si", "Si", "Pt", "Pt", "Pt", "Pt", "Pt", "Pt", "Si", "Si", "Si", "Pt", "Pt", "Pt", "Pt", "Pt", "Pt", "Si", "Si", "Si", "Pd", "Pd", "Pd", "Pd", "Pd", "Pd", "Pd", "Pd", "Pd", "Pd", "Pd", "Pd", "Pd", "Pd", "Pd", "Pd", "Pd", "Pd", "Pd", "Pd", "Pd", "Pd", "Pd", "Pd", "Pd", "Pd", "Pd", "Pd", "Pd", "Pd", "Pd", "Pd", "Pd", "Pd", "Pd", "Pd", "Pd", "Pd", "Pd", "Pd"], "positions_angstrom": [[-5.905, 4.548, 5.615], [-1.97, 4.548, 5.615], [-9.839, 4.548, 5.615], [-5.905, 1.379, 5.616], [-1.97, 1.379, 5.616], [-9.839, 1.379, 5.616], [-7.872, 5.931, 5.5], [-3.938, 5.931, 5.5], [-0.003, 5.931, 5.5], [-7.871, 1.495, 7.544], [-3.936, 1.495, 7.544], [-0.002, 1.495, 7.544], [-7.871, 4.436, 7.544], [-3.936, 4.436, 7.544], [-0.002, 4.436, 7.544], [-5.904, 2.966, 7.466], [-1.969, 2.966, 7.466], [-9.838, 2.966, 7.466], [-5.902, 4.45, 9.503], [-1.967, 4.45, 9.503], [-9.836, 4.45, 9.503], [-5.902, 1.483, 9.503], [-1.967, 1.483, 9.503], [-9.836, 1.483, 9.503], [-7.869, 0.0, 9.503], [-3.935, 0.0, 9.503], [0.0, 0.0, 9.503], [-7.868, 1.464, 11.479], [-3.926, 1.476, 11.489], [-0.015, 1.44, 11.486], [-7.875, 4.466, 11.472], [-3.923, 4.502, 11.484], [0.0, 4.423, 11.474], [-5.896, 3.009, 11.478], [-1.983, 2.96, 11.524], [-9.83, 2.925, 11.519], [-5.91, 4.54, 13.398], [-1.984, 4.468, 13.457], [-9.804, 4.33, 13.44], [-5.903, 1.619, 13.405], [-1.966, 1.532, 13.488], [-9.847, 1.352, 13.428], [-7.818, 5.971, 13.615], [-3.937, 6.008, 13.767], [-0.002, 5.83, 13.555], [-6.495, 6.583, 15.761], [-4.55, 4.568, 15.654], [-4.144, 7.818, 15.422], [-8.92, 5.594, 15.682], [-7.018, 9.374, 15.58], [-11.752, 7.241, 15.449], [-11.421, 4.513, 15.558], [-9.441, 8.477, 15.747], [-14.07, 5.899, 15.766], [-13.675, 9.09, 15.818], [-5.588, 8.644, 17.751], [-4.441, 6.303, 17.801], [-3.269, 3.943, 17.908], [-7.986, 7.501, 17.824], [-6.796, 5.06, 17.861], [-11.527, 8.708, 17.781], [-10.388, 6.36, 17.791], [-9.183, 3.992, 17.888], [-13.879, 7.487, 17.891], [-12.693, 5.11, 17.884], [-6.216, 6.902, 19.92], [-5.036, 4.529, 19.92], [-3.856, 8.088, 19.92], [-8.577, 5.715, 19.92], [-7.397, 9.275, 19.92], [-12.118, 6.902, 19.92], [-10.938, 4.529, 19.92], [-9.758, 8.088, 19.92], [-14.479, 5.715, 19.92], [-13.299, 9.275, 19.92], [-5.626, 8.682, 21.866], [-4.446, 6.309, 21.866], [-3.266, 3.935, 21.866], [-7.987, 7.495, 21.866], [-6.807, 5.122, 21.866], [-11.528, 8.682, 21.866], [-10.348, 6.309, 21.866], [-9.167, 3.935, 21.866], [-13.889, 7.495, 21.866], [-12.708, 5.122, 21.866]]}, "structure_relaxed_by_DFT": {"cell_angstrom": [[0.0, 5.933, 0.0], [-11.804, 0.0, 0.0], [0.0, 0.0, 27.366]], "elements": ["Pt", "Pt", "Pt", "Pt", "Pt", "Pt", "Si", "Si", "Si", "Pt", "Pt", "Pt", "Pt", "Pt", "Pt", "Si", "Si", "Si", "Pt", "Pt", "Pt", "Pt", "Pt", "Pt", "Si", "Si", "Si", "Pt", "Pt", "Pt", "Pt", "Pt", "Pt", "Si", "Si", "Si", "Pt", "Pt", "Pt", "Pt", "Pt", "Pt", "Si", "Si", "Si", "Pd", "Pd", "Pd", "Pd", "Pd", "Pd", "Pd", "Pd", "Pd", "Pd", "Pd", "Pd", "Pd", "Pd", "Pd", "Pd", "Pd", "Pd", "Pd", "Pd", "Pd", "Pd", "Pd", "Pd", "Pd", "Pd", "Pd", "Pd", "Pd", "Pd", "Pd", "Pd", "Pd", "Pd", "Pd", "Pd", "Pd", "Pd", "Pd", "Pd"], "positions_angstrom": [[-5.905, 4.548, 5.615], [-1.97, 4.548, 5.615], [-9.839, 4.548, 5.615], [-5.905, 1.379, 5.616], [-1.97, 1.379, 5.616], [-9.839, 1.379, 5.616], [-7.872, 5.931, 5.5], [-3.938, 5.931, 5.5], [-0.003, 5.931, 5.5], [-7.871, 1.495, 7.544], [-3.936, 1.495, 7.544], [-0.002, 1.495, 7.544], [-7.871, 4.436, 7.544], [-3.936, 4.436, 7.544], [-0.002, 4.436, 7.544], [-5.904, 2.966, 7.466], [-1.969, 2.966, 7.466], [-9.838, 2.966, 7.466], [-5.902, 4.45, 9.503], [-1.967, 4.45, 9.503], [-9.836, 4.45, 9.503], [-5.902, 1.483, 9.503], [-1.967, 1.483, 9.503], [-9.836, 1.483, 9.503], [-7.869, 0.0, 9.503], [-3.935, 0.0, 9.503], [0.0, 0.0, 9.503], [-7.872, 1.476, 11.468], [-3.928, 1.479, 11.483], [-0.027, 1.445, 11.487], [-7.881, 4.466, 11.455], [-3.931, 4.502, 11.483], [-0.0, 4.414, 11.468], [-5.897, 3.017, 11.466], [-1.99, 2.958, 11.525], [-9.839, 2.917, 11.518], [-5.937, 4.562, 13.377], [-1.997, 4.465, 13.444], [-9.788, 4.36, 13.411], [-5.904, 1.621, 13.378], [-1.979, 1.511, 13.485], [-9.85, 1.34, 13.404], [-7.821, 5.995, 13.558], [-3.953, 5.99, 13.681], [-0.016, 5.823, 13.506], [-6.441, 6.568, 15.718], [-4.54, 4.526, 15.584], [-4.093, 7.803, 15.357], [-8.878, 5.616, 15.639], [-7.024, 9.344, 15.527], [-11.77, 7.219, 15.414], [-11.388, 4.525, 15.518], [-9.464, 8.481, 15.685], [-14.084, 5.862, 15.758], [-13.623, 9.096, 15.772], [-5.575, 8.638, 17.678], [-4.436, 6.288, 17.728], [-3.262, 3.932, 17.84], [-7.977, 7.501, 17.744], [-6.797, 5.052, 17.796], [-11.516, 8.7, 17.723], [-10.374, 6.352, 17.724], [-9.174, 3.981, 17.816], [-13.876, 7.485, 17.827], [-12.677, 5.112, 17.834], [-6.21, 6.899, 19.839], [-5.03, 4.525, 19.839], [-3.849, 8.085, 19.839], [-8.571, 5.712, 19.839], [-7.39, 9.272, 19.839], [-12.112, 6.899, 19.839], [-10.932, 4.525, 19.839], [-9.751, 8.085, 19.839], [-14.473, 5.712, 19.839], [-13.292, 9.272, 19.839], [-5.62, 8.678, 21.785], [-4.44, 6.305, 21.785], [-3.259, 3.932, 21.785], [-7.981, 7.492, 21.785], [-6.8, 5.119, 21.785], [-11.522, 8.678, 21.785], [-10.342, 6.305, 21.785], [-9.161, 3.932, 21.785], [-13.883, 7.492, 21.785], [-12.702, 5.119, 21.785]]}, "run_times": ["search of a film's placings with PET-MAD (85 atoms): 51 s on 16 vCPUs (AMD EPYC).", "r²SCAN+rVV10 relaxation of a slab, 5 runs (40 to 85 atoms): 49 to 275 s each on 16 vCPUs (AMD EPYC, Intel Xeon)."]}